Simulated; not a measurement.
{"formula": "K3AlP2", "space_group": "P-1", "property": "doping limits", "method": {"name": "r²SCAN+rVV10 supercells of the charged native defects, at one k-point, corrected for their size, and set against HSE06's band edges", "program": "VASP 6.6.1, with our DFT code for the band edges and the permittivity, and pydefect 0.10.1 for the correction", "known_error": "Where two crystals' limits differed by 0.75 eV or more, the one with the lower value had reached the higher measured carrier density in 26 of 26 p-type pairs, mostly against three oxides, and 36 of 47 n-type ones, and in wide gaps the limits can be too hopeful by 0.7 eV or more."}, "notes": ["A limit is the Fermi level at which the first of these native defects costs nothing, and says nothing of whether a dopant dissolves or is shallow."], "caution": "Some of these results are doubtful; see the notes after them.", "structure": {"cell": {"a": 8.789, "b": 11.744, "c": 15.141, "alpha": 72.58, "beta": 73.25, "gamma": 71.86}, "sites": [["K", "2i", 0.0134, 0.3792, 0.0851], ["K", "2i", 0.0092, 0.425, 0.6597], ["K", "2i", 0.0367, 0.0813, 0.2432], ["K", "2i", 0.1552, 0.0842, 0.807], ["K", "2i", 0.1785, 0.9197, 0.4719], ["K", "2i", 0.2809, 0.2485, 0.8818], ["K", "2i", 0.31, 0.7624, 0.1821], ["K", "2i", 0.3222, 0.398, 0.194], ["K", "2i", 0.326, 0.6217, 0.482], ["K", "2i", 0.3371, 0.573, 0.7448], ["K", "2i", 0.4642, 0.9004, 0.6504], ["K", "2i", 0.4796, 0.1075, 0.0874], ["Al", "2i", 0.0927, 0.8574, 0.9912], ["Al", "2i", 0.1399, 0.2669, 0.4462], ["Al", "2i", 0.3434, 0.6114, 0.9904], ["Al", "2i", 0.3491, 0.2213, 0.5748], ["P", "2i", 0.0126, 0.7072, 0.6568], ["P", "2i", 0.0911, 0.6615, 0.1056], ["P", "2i", 0.1363, 0.1286, 0.5918], ["P", "2i", 0.1722, 0.0128, 0.0377], ["P", "2i", 0.2805, 0.7803, 0.8576], ["P", "2i", 0.3422, 0.3688, 0.4307], ["P", "2i", 0.406, 0.4092, 0.9604], ["P", "2i", 0.4954, 0.828, 0.318]], "relaxed_in": "r²SCAN+rVV10", "starting_structure": "a measured one from the Crystallography Open Database"}, "values": {"host_band_gap_eV": 1.41, "p_type_limit_above_valence_band_eV": 0.0, "n_type_limit_below_conduction_band_eV": -0.07, "growth_for_these_limits": "the best for each doping", "are_only_lower_bounds": true}, "ground_state": {"method": "r²SCAN+rVV10", "program": "our DFT code", "energy_above_hull_meV_per_atom": 0, "magnetic_order": "none"}, "notes_on_the_results": {"notes": ["The limits are from vacancies of K, Al and P; interstitial K, Al and P; the antisites P on K, P on Al, K on P, Al on K and Al on P. Of the sites of K, Al and P, only three each were calculated. Net charges are in brackets, with any spin. With its electrons paired, each is taken at its usual charges, or, if it has none, at growing charges of both signs, up to one that is too great for it, and beyond 4 only as far as its ions' full charges lead. Unpaired electrons are tried where one of those states has a level for them. A listed state needn't be the defect's stable one anywhere in the gap, and at a high charge may include carriers that the host traps beside it. The supercell has 96 atoms, and its images lie 12.3 Å apart. There, at one mean-value k-point, away from Γ, VASP relaxed 115 defect structures with PBEsol, and then, with r²SCAN+rVV10, each defect's best at each charge that it held. A relaxation stops, often at its first step in the second functional, once it is predicted to gain under 4 meV more in the first or 8 meV in the second, and that gain is counted. One that runs out of steps may have up to 50 meV left. The size correction (after Kumagai and Oba) uses a static permittivity of 8.7 to 13.0 by axis.", "Aligned by the mean electrostatic potential, HSE06's valence-band top lies 0.29 eV below r²SCAN+rVV10's, and its conduction-band bottom 0.11 eV above r²SCAN+rVV10's, whose gap is 1.01 eV with the supercell's settings. The chemical potentials are bounded by the crystal's competing phases, calculated in our DFT code with r²SCAN+rVV10 at 0 K. Any lower form of its own formula is ignored.", "p-type limit: 0.00 eV, counted from the valence-band top into the gap. With the Fermi level there, interstitial K (+) and P on Al (2+) cost nothing. By HSE06's edges that is too near the edge to tell whether p-type doping is hindered. This is in the growth that favours p-type doping most, with chemical potentials, counted from the elements at 0 K, of −0.27 eV for K, −1.11 eV for Al and −0.95 eV for P, in equilibrium with solid K₃Al₂P₃ (structure by analogy). The limit depends on how stable solid K₃Al₂P₃ really is, for which only a predicted structure was used.", "In that growth, with the Fermi level at the valence-band top, the formation energies, in the order in which the donors would pin it, are 0.00 eV for interstitial K (+), 0.00 eV for P on Al (2+), 0.04 eV for the P vacancy (3+), 0.22 eV for the P vacancy (2+, spin 1/2), 0.85 eV for K on P (4+), 0.64 eV for K on P (3+, spin 1/2), 0.84 eV for Al on K (2+), 1.39 eV for interstitial P (3+), 1.03 eV for interstitial P (2+, spin 1/2), 1.07 eV for K on P (2+), 2.21 eV for interstitial Al (3+), 1.80 eV for interstitial Al (2+, spin 1/2), 1.85 eV for P on K (2+), 0.94 eV for the P vacancy (+), 1.07 eV for interstitial P (+), 1.21 eV for P on Al (+, spin 1/2), 1.24 eV for Al on K (+, spin 1/2) and 1.46 eV for K on P (+, spin 1/2). Where a defect costs more at a greater charge, by these energies it never takes that charge with the Fermi level in the gap. Interstitial K (+) has 4 K at 3.21 to 3.60 Å, 3 P at 3.22 to 3.30 Å and 1 Al at 3.45 Å, and 2 K atoms have moved 1.2 Å away from it.", "n-type limit: −0.07 eV, counted from the conduction-band bottom into the gap, and so inside the band. Only with the Fermi level there would the K vacancy (−) cost nothing. By HSE06's edges that is too near the edge to tell whether n-type doping is hindered. This is in the growth that favours n-type doping most, with chemical potentials, counted from the elements at 0 K, of 0.00 eV for K, −0.46 eV for Al and −1.68 eV for P, in equilibrium with elemental K and solid K₆AlP₃ (structure by analogy).", "In that growth, with the Fermi level at the conduction-band bottom, the formation energies, in the order in which the acceptors would pin it, are 0.07 eV for the K vacancy (−), 1.10 eV for interstitial P (3−), 0.75 eV for P on K (2−), 1.25 eV for the Al vacancy (3−), 0.58 eV for interstitial P (−), 1.30 eV for the Al vacancy (2−, spin 1/2), 2.07 eV for the P vacancy (3−, spin 1), 1.46 eV for interstitial P (2−, spin 1/2), 2.27 eV for P on K (3−, spin 1/2), 3.31 eV for P on K (4−), 1.79 eV for Al on P (2−), 1.17 eV for the P vacancy (−), 1.23 eV for P on K (−, spin 1/2) and 1.42 eV for Al on P (−, spin 1/2). Where a defect costs more at a greater charge, by these energies it never takes that charge with the Fermi level in the gap. For a lower form of P on K (4−) there is only a rough estimate from PBEsol, by which it would pin the Fermi level later. Around the K vacancy (−), one K atom nearby moves 1.1 Å, to lie between two empty sites, and then has 3 P at 3.17 to 3.45 Å, 2 Al at 3.48 to 3.63 Å and 1 K at 3.82 Å, while one other K atom moves 0.6 Å towards the site.", "P on K (4+) and P on K (3+) are left out, since each doesn't hold that charge here, and takes electrons from the valence band or from distant atoms. The P vacancy (2−) and K on P (2−) are left out, since each doesn't hold that charge here, and gives electrons to the conduction band or to distant atoms. Whether a defect holds a charge was tested only in PBEsol or r²SCAN, so a state that is left out might be held with the Fermi level between r²SCAN's band edge and HSE06's. Both limits lie beyond r²SCAN's own band edges, so such a state could pin the Fermi level sooner. A hole or an electron in a wide orbital that is made of a band's own states is taken to move with that band's edge from r²SCAN to HSE06. The formation energies above include that change, which is 0.11 eV for P on Al (+, spin 1/2), 0.22 eV for the P vacancy (3−, spin 1) and 0.22 eV for P on K (4−).", "A self-trapped hole in the perfect crystal, which isn't counted here, costs nothing with the Fermi level perhaps 0.18 eV above the valence-band top, so by this method it pins the Fermi level there first.", "The remaining notes are on the crystal's structure and ground state.", "An estimate puts this formula's other structure higher. It rests on a stored DFT result in our DFT code's r²SCAN, shifted by a fit to the scale of our DFT code's r²SCAN+rVV10. Only the shift depends on a structure that a learned potential relaxed.", "At its size, the gap in r²SCAN+rVV10 is typically 20 to 40% too narrow, by our tests, and can be under half the real one."]}, "run_times": {"this_property": ["Our DFT code, r²SCAN single point, 2 runs (48 atoms): 13 s (8 k-points) and 27 s (32 k-points) on 16 vCPUs (AMD EPYC).", "Our DFT code, r²SCAN single point with band energies, 3 runs (48 atoms): from 16 s (8 k-points, bands at 7 k-points) to 35 s (8 k-points, bands at 40 k-points) on 16 vCPUs, summing to 72 s.", "Our DFT code, HSE06 single point (48 atoms, 4 k-points): 3.8 min on 32 vCPUs (Intel Xeon).", "Our DFT code, r²SCAN DFPT Γ-point phonons, permittivity and Born charges with their ground state (48 atoms, 18 k-points, further k-points of its own for the field's response): 13 min on 16 vCPUs (Intel Xeon).", "pydefect, finite-size charge corrections, 148 runs: 2 to 4 s each on 4 vCPUs, summing to 5.5 min.", "Its runs, timed or not, include those on the perfect crystal, and any on an element, but not those behind its hull of competing phases."]}}